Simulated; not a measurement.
{"formula": "Sc2NbPd9", "space_group": "P4/mmm", "property": "plasma frequency and Fermi velocity", "method": {"name": "r²SCAN", "program": "The DFT code and BoltzTraP2 26.3.1", "known_error": "In our tests on 28 metals, its plasma frequencies missed the measured ones by 13% in the median and were mostly too high, most of all in the magnets Fe and FeSn, at 1.7 and 2.6 times the measured."}, "notes": ["BoltzTraP2 interpolated the bands from 300 irreducible k-points. The sums over the Fermi surface are at 300 K, without spin–orbit coupling. The plasma frequency is Drude's, unscreened. All electrons are taken to have one mean free path λ, which isn't calculated. Correlations that make electrons heavier are left out."], "structure": {"cell": {"a": 3.955, "c": 11.91}, "sites": [["Sc", "2g", 0, 0, 0.3377], ["Nb", "1a", 0, 0, 0], ["Pd", "1c", 0.5, 0.5, 0], ["Pd", "2e", 0, 0.5, 0.5], ["Pd", "2h", 0.5, 0.5, 0.3301], ["Pd", "4i", 0, 0.5, 0.1604]], "relaxed_in": "r²SCAN", "starting_structure": "a calculated one from the Alexandria database"}, "values": {"plasma_frequency_eV": 3.21, "rms_fermi_velocity_1e5_m_per_s": 6.28, "resistivity_times_mean_free_path_1e-16_ohm_m2": 32.1, "lowest_plasma_frequency_eV": 2.95, "highest_plasma_frequency_eV": 3.33, "resistivity_times_mean_free_path_along_best_axis_1e-16_ohm_m2": 29.9, "resistivity_times_mean_free_path_along_worst_axis_1e-16_ohm_m2": 37.4}, "ground_state": {"method": "r²SCAN", "program": "dft", "energy_above_hull_meV_per_atom": 0, "magnetic_order": "none"}, "notes_on_the_results": {"notes": ["The plasma frequency is 3.33 eV in the ab plane and 2.95 along c, with a root mean square of 3.21. On their own k-mesh, these sums have 0.15 states per eV and atom at the Fermi level.", "The resistivity times λ is 29.9 × 10⁻¹⁶ Ω m² in the ab plane and 37.4 along c, with a harmonic mean of 32.1."]}, "run_times": {"this_property": ["r²SCAN single point with band energies (12 atoms, 256 k-points, bands at 56 k-points): 23 s on 4 vCPUs (AMD EPYC).", "r²SCAN single point with band energies, 4 runs (12 atoms, 256 k-points): from 12 s (bands at 126 k-points) to 26 s (bands at 320 k-points) on 16 vCPUs (AMD EPYC), summing to 76 s.", "BoltzTraP2, band interpolation and Boltzmann transport, 3 runs (12 atoms): from 5 s (7 bands, 56 irreducible k-points) to 7 s (8 bands, 300 irreducible k-points) on 4 vCPUs (AMD EPYC), summing to 19 s.", "Together these used 23 vCPU-minutes."]}}